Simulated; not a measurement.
{"formula": "Mg4Sn5", "space_group": "I4/mmm", "property": "Bader charges", "method": {"name": "r²SCAN, with Bader's analysis of the density", "program": "our DFT code", "known_error": "In our tests on over 100 crystals, our DFT code's and VASP's mean charges of an element differed by 0.01 e in the median, and by about 0.3 e at most, in perchlorates, where our DFT code's match a calculation with all the electrons."}, "notes": ["Sites are numbered by element in the order of the structure's list, and are given only where an element's atoms differ by 0.05 e or more.", "A Bader charge is not an oxidation state: in a salt it's usually smaller, and in an alloy it also counts how the atoms share the space.", "Our own script averages the atoms' charges, and gives any maximum of the density on a bond between two like atoms of a non-metal or metalloid to those atoms.", "Electrons between the atoms, as in an electride, count as an atom's unless the density has a maximum there.", "The values leave out spin–orbit coupling.", "The remaining notes are on the crystal's structure and ground state.", "r²SCAN puts grey tin, the reference for Sn, about 0.1 eV per atom too far below white tin, the metal (against the real difference in Mehl et al., arXiv:2010.07168). So a metal's formation energy can be about 0.1 eV too high for each Sn atom, as our fit to measured intermetallics also finds, with a wide scatter. That changes its energy above the hull only where elemental Sn is a competing phase."], "structure": {"cell": {"a": 10.03, "c": 4.324}, "sites": [["Mg", "8h", 0.335, 0.335, 0], ["Sn", "2a", 0, 0, 0], ["Sn", "8i", 0.3224, 0, 0]], "relaxed_in": "r²SCAN", "starting_structure": "a calculated one from the Alexandria database"}, "values": {"mean_charges_e": {"Mg": 1.39, "Sn": -1.11}, "charges_of_unlike_sites_e": {"Sn1": -1.34, "Sn2": -1.05}, "mean_basin_volumes_Å3": {"Mg": 8.8, "Sn": 36.5}}, "ground_state": {"method": "r²SCAN", "program": "our DFT code", "energy_above_hull_meV_per_atom": 180, "magnetic_order": "none"}, "run_times": {"this_property": ["Our DFT code, r²SCAN single point with Bader charges (9 atoms, 375 k-points): 23 s on 4 vCPUs (Intel Xeon)."]}}